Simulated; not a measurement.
{"formula": "La3Rh2Ga2", "space_group": "Pbcm", "property": "plasma frequency and Fermi velocity", "method": {"name": "r²SCAN", "program": "The DFT code and BoltzTraP2 26.3.1", "known_error": "In our tests on 28 metals, its plasma frequencies missed the measured ones by 13% in the median and were mostly too high, most of all in the magnets Fe and FeSn, at 1.7 and 2.6 times the measured."}, "notes": ["BoltzTraP2 interpolated the bands from 7360 irreducible k-points. The sums over the Fermi surface are at 300 K, without spin–orbit coupling. The plasma frequency is Drude's, unscreened. All electrons are taken to have one mean free path λ, which isn't calculated. Correlations that make electrons heavier are left out."], "structure": {"cell": {"a": 5.794, "b": 8.258, "c": 13.76}, "sites": [["La", "4d", 0.1346, 0.2372, 0.25], ["La", "8e", 0.3457, 0.5977, 0.0956], ["Rh", "8e", 0.1409, 0.5303, 0.589], ["Ga", "4c", 0.1273, 0.25, 0], ["Ga", "4d", 0.3578, 0.889, 0.25]], "relaxed_in": "r²SCAN", "starting_structure": "a calculated one from the Materials Project"}, "values": {"plasma_frequency_eV": 1.97, "rms_fermi_velocity_1e5_m_per_s": 2.73, "resistivity_times_mean_free_path_1e-16_ohm_m2": 38.4, "lowest_plasma_frequency_eV": 1.46, "highest_plasma_frequency_eV": 2.63, "resistivity_times_mean_free_path_along_best_axis_1e-16_ohm_m2": 23.7, "resistivity_times_mean_free_path_along_worst_axis_1e-16_ohm_m2": 56.8}, "ground_state": {"method": "r²SCAN", "program": "dft", "energy_above_hull_meV_per_atom": 0, "magnetic_order": "none"}, "notes_on_the_results": {"notes": ["The plasma frequency is 2.63 eV along b, 1.61 along c and 1.46 along a, with a root mean square of 1.97. On their own k-mesh, these sums have 0.47 states per eV and atom at the Fermi level.", "The resistivity times λ is 23.7 × 10⁻¹⁶ Ω m² along b, 54.9 along c and 56.8 along a, with a harmonic mean of 38.4."]}, "run_times": {"this_property": ["r²SCAN single point with band energies, 29 runs (28 atoms, 105 k-points): from 72 s (bands at 70 k-points) to 6.5 min (bands at 320 k-points) on 16 vCPUs, summing to 1.8 h.", "BoltzTraP2, band interpolation and Boltzmann transport, 6 runs (28 atoms, 12 bands): from 2 s (70 irreducible k-points) to 54 s (2,772 irreducible k-points) on 4 vCPUs (AMD EPYC), summing to 75 s.", "BoltzTraP2, band interpolation and Boltzmann transport (28 atoms, 12 bands, 7,360 irreducible k-points): 3.3 min on 32 vCPUs (AMD EPYC).", "Together these used 31 vCPU-hours."]}}